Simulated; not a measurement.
{"material": "amorphous Hf₀.₈Si₀.₂O₂ on monolayer WSe₂", "family": "amorphous insulators on monolayer channels", "design": {"channel": "WSe2", "host": "Hf", "guest": "Si", "share": 0.2, "nitrogen": 0}, "what": "one cell of amorphous Hf₀.₈Si₀.₂O₂", "formula": "Hf28O70Si7", "method": "Quenched from the melt with the learned potential PET-MAD, which also gave the vibrations, and relaxed with its cell in r²SCAN (our DFT code). The gap with vibrations is from one snapshot, so its difference from the gap at rest is noisy. A gap is at Γ. It passes over one filled level for every 20 anions, and up to as many empty ones that are spread over fewer than ten atoms. The optical permittivity is from r²SCAN in VASP.", "check_against_measurements": {"summary": "This method failed its check, against 20 barriers for holes by photoemission on MoS₂ and WS₂ of one or more layers. A change of insulator was 1.31 eV off (root mean square), where 0.5 was allowed and predicting no change gives 1.28. The values were 1.0 eV off, and the worst, one each of TiO₂ and ZnO, 2.5 eV. Three changes of channel on silica were 0.95 eV off, against 0.57. Six conduction edges by internal photoemission were from 0.4 eV too low to 1.4 eV too high. These figures are from before hydrogen was tethered to the anions in the melt. The channel's gap, which the barrier for electrons subtracts, is unchecked, as are the density, the permittivity and the bonds.", "properties": {}}, "caveats": ["By our own rule, a cell is partly crystallised if its cations' strongest Bragg peak is over half a perfect crystal's. Glassy ones have 0.15 to 0.4 of it, and some lie between.", "The hybrid's gaps of these glasses can miss those of real films by about 2 eV either way. Silica's is 9.9 eV against a measured 8.9 (Afanas'ev and Stesmans, 2000)."], "quench_ps": 13.8, "partly_crystallised": false, "density_g_cm3": 6.925, "optical_permittivity_zz": 3.405, "gap_ev": {"r2scan": 4.617, "hse06": 5.696, "dielectric_dependent_pbe0": 6.869, "dielectric_dependent_pbe0_with_vibrations": 6.538}, "cations": {"Hf": {"anions_around": 6.071, "median_bond_angstrom": 2.092}, "Si": {"anions_around": 4.0, "median_bond_angstrom": 1.62}}, "largest_force_left_ev_angstrom": 0.028, "structure_from_learned_potential": {"lattice_angstrom": [[11.621, 0.0, 0.0], [0.0, 11.621, 0.0], [0.0, 0.0, 11.621]], "sites_fractional": [["O", 0.262, 0.9444, 0.3551], ["Hf", 0.1135, 0.112, 0.7047], ["Hf", 0.0744, 0.5751, 0.9773], ["O", 0.2157, 0.6056, 0.6997], ["Hf", 0.1132, 0.7736, 0.7508], ["O", 0.161, 0.2405, 0.1081], ["O", 0.2749, 0.7775, 0.8319], ["Hf", 0.5585, 0.4096, 0.1923], ["O", 0.7617, 0.1875, 0.0363], ["O", 0.4271, 0.4814, 0.5529], ["Hf", 0.7757, 0.5773, 0.084], ["O", 0.2427, 0.8839, 0.5795], ["O", 0.939, 0.6401, 0.0729], ["Hf", 0.8434, 0.5221, 0.4051], ["O", 0.6511, 0.0492, 0.8852], ["O", 0.1477, 0.2553, 0.3383], ["O", 0.3751, 0.2702, 0.4205], ["O", 0.9451, 0.2712, 0.9303], ["O", 0.5039, 0.6845, 0.6774], ["Hf", 0.1106, 0.303, 0.9509], ["O", 0.3176, 0.1071, 0.2301], ["O", 0.5694, 0.3642, 0.0228], ["Hf", 0.3739, 0.6403, 0.7711], ["O", 0.4514, 0.7175, 0.3253], ["O", 0.9512, 0.0708, 0.677], ["O", 0.6681, 0.5785, 0.9338], ["O", 0.2931, 0.3283, 0.7261], ["Si", 0.2054, 0.8534, 0.4452], ["O", 0.7321, 0.9474, 0.7008], ["O", 0.8876, 0.9095, 0.1578], ["O", 0.8614, 0.8927, 0.4857], ["Hf", 0.917, 0.8152, 0.0279], ["Si", 0.3775, 0.3407, 0.8344], ["Si", 0.7233, 0.9402, 0.8434], ["O", 0.0628, 0.2961, 0.663], ["O", 0.1826, 0.4187, 0.5084], ["O", 0.6111, 0.8636, 0.5022], ["O", 0.9069, 0.1841, 0.4739], ["Si", 0.342, 0.9826, 0.6242], ["O", 0.2778, 0.0634, 0.7131], ["Hf", 0.3027, 0.7706, 0.0104], ["O", 0.0935, 0.8297, 0.0067], ["O", 0.3044, 0.314, 0.9506], ["O", 0.4373, 0.6758, 0.9295], ["O", 0.2257, 0.6196, 0.019], ["O", 0.1417, 0.1537, 0.8714], ["Hf", 0.2843, 0.1315, 0.4041], ["Hf", 0.0538, 0.2779, 0.4876], ["O", 0.2821, 0.7703, 0.1962], ["O", 0.5278, 0.4844, 0.3532], ["Hf", 0.3431, 0.4337, 0.4153], ["Hf", 0.83, 0.0335, 0.5725], ["O", 0.9125, 0.2182, 0.2275], ["O", 0.3984, 0.3556, 0.2033], ["Hf", 0.135, 0.9929, 0.9604], ["Si", 0.9621, 0.7929, 0.4902], ["O", 0.0081, 0.7726, 0.6193], ["Hf", 0.1736, 0.4348, 0.6806], ["O", 0.25, 0.725, 0.4202], ["O", 0.6344, 0.8276, 0.8509], ["Hf", 0.5835, 0.7368, 0.9987], ["Si", 0.317, 0.6844, 0.3039], ["O", 0.1126, 0.4492, 0.8542], ["O", 0.4988, 0.272, 0.8267], ["O", 0.2919, 0.5497, 0.2943], ["Hf", 0.5932, 0.1918, 0.9549], ["Hf", 0.8664, 0.0764, 0.1311], ["O", 0.017, 0.6808, 0.8515], ["O", 0.642, 0.4641, 0.6909], ["Hf", 0.5831, 0.8342, 0.6612], ["O", 0.8423, 0.9206, 0.9102], ["O", 0.7425, 0.3821, 0.4622], ["Hf", 0.6086, 0.6585, 0.3148], ["Hf", 0.6534, 0.9473, 0.3572], ["O", 0.466, 0.8314, 0.0821], ["Hf", 0.045, 0.3238, 0.2197], ["Hf", 0.3387, 0.2306, 0.112], ["Hf", 0.7684, 0.2168, 0.363], ["O", 0.7494, 0.7488, 0.0487], ["O", 0.0991, 0.9421, 0.7952], ["O", 0.5101, 0.9784, 0.2829], ["O", 0.9714, 0.4041, 0.367], ["Hf", 0.5996, 0.4712, 0.5291], ["O", 0.772, 0.5499, 0.258], ["O", 0.0151, 0.0628, 0.0511], ["Hf", 0.3685, 0.9376, 0.2054], ["O", 0.6875, 0.6059, 0.4695], ["O", 0.0685, 0.855, 0.423], ["O", 0.7548, 0.0663, 0.2672], ["O", 0.4471, 0.9205, 0.6896], ["Hf", 0.6071, 0.4425, 0.853], ["O", 0.5943, 0.5943, 0.1451], ["O", 0.3867, 0.0509, 0.5139], ["O", 0.4258, 0.4753, 0.8284], ["O", 0.6885, 0.7999, 0.2829], ["O", 0.151, 0.1363, 0.5253], ["O", 0.2825, 0.9537, 0.0429], ["O", 0.0579, 0.429, 0.0803], ["Si", 0.8184, 0.301, 0.9691], ["O", 0.7249, 0.3115, 0.8649], ["O", 0.6983, 0.0989, 0.4737], ["O", 0.6593, 0.2952, 0.256], ["O", 0.9238, 0.6684, 0.4393], ["O", 0.8159, 0.4163, 0.0459], ["O", 0.4664, 0.1388, 0.0479]]}, "structure_after_r2scan": {"lattice_angstrom": [[11.523, 0.027, 0.523], [0.027, 11.309, 0.052], [0.523, 0.052, 11.643]], "sites_fractional": [["O", 0.2751, 0.9482, 0.3465], ["Hf", 0.1006, 0.1016, 0.715], ["Hf", 0.0788, 0.5678, 0.9729], ["O", 0.2186, 0.5939, 0.7105], ["Hf", 0.129, 0.7727, 0.7354], ["O", 0.1999, 0.316, 0.1335], ["O", 0.2842, 0.7726, 0.8207], ["Hf", 0.5756, 0.4191, 0.2035], ["O", 0.7353, 0.1825, 0.0614], ["O", 0.4078, 0.4755, 0.5715], ["Hf", 0.7711, 0.5974, 0.0925], ["O", 0.2383, 0.8743, 0.5745], ["O", 0.9347, 0.6487, 0.0564], ["Hf", 0.8369, 0.538, 0.4138], ["O", 0.6694, 0.0218, 0.8915], ["O", 0.14, 0.2511, 0.3506], ["O", 0.3726, 0.269, 0.4334], ["O", 0.9269, 0.2622, 0.9894], ["O", 0.5136, 0.656, 0.6583], ["Hf", 0.1153, 0.2885, 0.986], ["O", 0.3206, 0.1293, 0.2288], ["O", 0.5333, 0.3403, 0.0397], ["Hf", 0.3768, 0.6246, 0.7719], ["O", 0.4451, 0.7234, 0.3219], ["O", 0.938, 0.0659, 0.6818], ["O", 0.6679, 0.5676, 0.9417], ["O", 0.3069, 0.2931, 0.7219], ["Si", 0.2059, 0.859, 0.4375], ["O", 0.7001, 0.9533, 0.675], ["O", 0.9339, 0.9669, 0.0329], ["O", 0.8581, 0.8917, 0.4964], ["Hf", 0.9241, 0.8056, 0.9563], ["Si", 0.382, 0.307, 0.8293], ["Si", 0.7165, 0.9154, 0.8101], ["O", 0.0649, 0.2925, 0.679], ["O", 0.1842, 0.4163, 0.516], ["O", 0.5958, 0.8397, 0.4599], ["O", 0.8982, 0.1969, 0.4873], ["Si", 0.3392, 0.9724, 0.6177], ["O", 0.2666, 0.0421, 0.7175], ["Hf", 0.2906, 0.7725, 0.0058], ["O", 0.1074, 0.8128, 0.0059], ["O", 0.3045, 0.2703, 0.947], ["O", 0.4406, 0.6619, 0.9228], ["O", 0.2298, 0.6062, 0.0105], ["O", 0.1153, 0.1486, 0.8784], ["Hf", 0.2808, 0.1334, 0.4046], ["Hf", 0.0515, 0.2832, 0.5051], ["O", 0.2877, 0.77, 0.1857], ["O", 0.5342, 0.4986, 0.37], ["Hf", 0.353, 0.436, 0.4135], ["Hf", 0.8277, 0.0437, 0.5694], ["O", 0.9082, 0.2569, 0.2411], ["O", 0.4145, 0.3674, 0.2357], ["Hf", 0.1159, 0.9945, 0.9819], ["Si", 0.9677, 0.7998, 0.4948], ["O", 0.0168, 0.7707, 0.6171], ["Hf", 0.1944, 0.4155, 0.6861], ["O", 0.2332, 0.7232, 0.411], ["O", 0.6225, 0.8055, 0.82], ["Hf", 0.5804, 0.734, 0.9832], ["Si", 0.3146, 0.6858, 0.2949], ["O", 0.1203, 0.4254, 0.8668], ["O", 0.5111, 0.2477, 0.8306], ["O", 0.2902, 0.5468, 0.2923], ["Hf", 0.5942, 0.1627, 0.9592], ["Hf", 0.8915, 0.1162, 0.1226], ["O", 0.0205, 0.6825, 0.8466], ["O", 0.6368, 0.4506, 0.7038], ["Hf", 0.5861, 0.8158, 0.6261], ["O", 0.8438, 0.8681, 0.8245], ["O", 0.7319, 0.3935, 0.4697], ["Hf", 0.609, 0.6852, 0.3324], ["Hf", 0.6595, 0.9608, 0.335], ["O", 0.4645, 0.8452, 0.0548], ["Hf", 0.0525, 0.3511, 0.2432], ["Hf", 0.3656, 0.2587, 0.1167], ["Hf", 0.7691, 0.2329, 0.3729], ["O", 0.7515, 0.7631, 0.0183], ["O", 0.0821, 0.9284, 0.8137], ["O", 0.5244, 0.9898, 0.256], ["O", 0.9771, 0.4234, 0.3921], ["Hf", 0.5833, 0.4921, 0.5538], ["O", 0.7737, 0.5678, 0.2677], ["O", 0.0693, 0.1315, 0.0976], ["Hf", 0.3815, 0.9617, 0.1783], ["O", 0.686, 0.6269, 0.4874], ["O", 0.0693, 0.879, 0.4242], ["O", 0.7951, 0.063, 0.2625], ["O", 0.4441, 0.8958, 0.6653], ["Hf", 0.5973, 0.4334, 0.8676], ["O", 0.5958, 0.611, 0.1568], ["O", 0.385, 0.0471, 0.5078], ["O", 0.4158, 0.4505, 0.834], ["O", 0.7053, 0.8106, 0.2576], ["O", 0.1443, 0.1313, 0.5355], ["O", 0.2693, 0.9604, 0.0397], ["O", 0.0322, 0.4352, 0.0887], ["Si", 0.7938, 0.3048, 0.002], ["O", 0.7256, 0.3115, 0.8862], ["O", 0.6949, 0.0946, 0.4645], ["O", 0.6512, 0.2904, 0.2747], ["O", 0.9314, 0.6777, 0.4383], ["O", 0.7616, 0.4173, 0.0836], ["O", 0.463, 0.1065, 0.0568]]}, "run_times": ["r²SCAN and HSE06 on the channel in our DFT code, 2 runs (3 to 12 atoms): 24 to 45 s each on 16 vCPUs (AMD EPYC, Intel Xeon).", "melt, quench and vibrations of the glass with PET-MAD, 6 runs (105 atoms): 2,193 to 2,435 s each on 4 vCPUs (AMD EPYC).", "r²SCAN relaxation of the glass in our DFT code, 6 runs (105 atoms): 224 to 977 s each on 16 vCPUs (AMD EPYC, Intel Xeon).", "levels of the glass in our DFT code, once with HSE06 and twice with dielectric-dependent PBE0, 6 runs (105 atoms): 405 to 776 s each on 16 vCPUs (AMD EPYC, Intel Xeon).", "melt and quench of the film with PET-MAD, 16 runs (132 atoms): 1,550 to 3,351 s each on 4 vCPUs (AMD EPYC).", "relaxation of the sheet on the film with PET-MAD and D3, 16 runs (168 atoms): 387 to 884 s each on 4 vCPUs (AMD EPYC).", "r²SCAN+rVV10 relaxation of the stack in our DFT code, 15 runs (168 atoms): 100 to 203 s each on 16 vCPUs (AMD EPYC, Intel Xeon).", "r²SCAN+rVV10 relaxation of the stack in our DFT code, with no result as it stopped with an error, 2 runs: 233 to 265 s each on 16 vCPUs (AMD EPYC, Intel Xeon)."]}